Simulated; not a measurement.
{"reaction": "AsH2Me → AsH + CH4", "what": "Reductive elimination of H–Me from methylarsine, in the gas", "ligands": {"Me": "methyl"}, "about": "Each species is calculated as one uncharged molecule in vacuum, in its lowest form found, whatever its form in a real solid, liquid or vapour. Molecules are chosen to fill series, and some have never been made.", "series": ["Reductive elimination of H–Me from MH2Me, in the gas", "Reductive elimination of H–X from AsH2X, in the gas"], "method": {"program": "The DFT code, in Gaussian basis sets, with all electrons and scalar relativity (X2C).", "structures": "Shapes, conformers and spins were searched with the learned potential OrbMol-v2. The lowest few of each spin were then relaxed in PBE0-D3(BJ), which also gave the harmonic vibrations. That used x2c-TZVPPall on C and H, and the energies' basis on other atoms.", "energies": "Single points on those structures, each with a search for lower electronic states, in x2c-TZVPPall (quadruple zeta from K on) with added diffuse functions, and with no counterpoise correction. Open shells are unrestricted, and so is a singlet where that lowers it. Each species has the spin that is lowest in ωB97M-V, which is the main method. ωB97M(2) is a double hybrid.", "CCSD(T)": "On restricted Hartree–Fock orbitals, in x2c-TZVPPall, plus MP2's change on going to x2c-QZVPPall with added diffuse functions. Hf to Hg instead have cc-pwCVTZ-PP and cc-pwCVQZ-PP, with core potentials. The valence is correlated, with any shells just under it, and the rest is frozen. It isn't extrapolated to a complete basis.", "thermal_terms": "An ideal gas at 1 bar, of rigid rotors with PBE0-D3(BJ)'s unscaled harmonic vibrations. The entropy of modes under about 100 cm⁻¹ is damped by Grimme's formula. Only one conformer counts, so entropies and free energies of floppy molecules are rough. All the methods share these terms, and the spin–orbit shift.", "charges_and_bond_orders": "Intrinsic charges and spin populations come from the DFT code's own form of intrinsic atomic orbitals, and bond orders are Wiberg–Mayer indices in similar orbitals.", "spin_orbit_coupling": "Only degenerate radicals' first-order lowering is counted, from their PBE0 orbitals, or for a free atom from the DFT code's built-in PBE atom."}, "check_against_measurements": "This reaction counts as unchecked, as the check had too few cases like it. On 16 measured enthalpies of reductive elimination (of H2, CH4, SiH4 or a halogen, mostly from groups 13 and 14), ωB97M-V is off by a mean of 11 kJ/mol (3.7%), and passes the marks that were set beforehand.", "check_of_the_search": "Of 139 random reactions that were searched again, with 2.5 times the effort and other random starts, 0 of 263 species and 2 of 32 saddles came out over 4 kJ/mol lower. The largest fall in a barrier was 41 kJ/mol (13%). The reaction enthalpies moved by a mean of 0.1 kJ/mol (0.04%). That leaves out 1 whose repeat hadn't ended.", "products_less_reactants": {"enthalpy_at_298_K_kJ_per_mol": {"ωB97M-V": 112.8, "PBE0-D3(BJ)": 119.2, "r²SCAN-D4": 114.2, "ωB97M(2)": 119.9, "CCSD(T)": 112.5}, "agreement": "The 5 values agree on its sign. They span 7 kJ/mol, or 7% of ωB97M-V's.", "its_parts_kJ_per_mol": {"ωB97M-V electronic energy": 114.1, "spin–orbit shift": -0.7, "PBE0-D3(BJ) zero-point energy": -6.9, "heating to 298 K": 6.4}, "PBE0-D3(BJ)_entropy_at_298_K_J_per_mol_K": 122, "ωB97M-V_Gibbs_energy_at_1_bar_kJ_per_mol": {"298 K": 76, "500 K": 52, "700 K": 27}, "D3(BJ)_dispersion's_part_of_PBE0's_value_kJ_per_mol": 5.4}, "barrier": {"path": "One step, in the reactant's spin, in which a hydrogen moves from the centre to the ligand, which leaves. No other mechanism was searched, and one may be faster. No saddle in the product's spin was searched, nor the crossing to it, so the real rate may be higher or lower by powers of ten.", "search": "It's the lowest found in 16 tries with the learned potential OrbMol-v2, refined in PBE0-D3(BJ). It was followed downhill to both sides in PBE0-D3(BJ) too.", "check_against_measurements": "This reaction counts as unchecked, as the check had too few cases like it. A check on 9 measured activation energies (of β-hydride elimination from alkyls of B, Al and Ga, and of the decay of SiH4, Si2H6 and GeH4) missed its marks, as only 5 gave a saddle in PBE0. With ωB97M-V added for such saddles, 9 of the same cases give one, and ωB97M-V is off by a mean of 10 kJ/mol (6.3%), and most on Si2H6, whose saddle lies under its products. Its changes between like molecules are 83% off, and too few are clear for a verdict.", "notes": ["The saddle is a singlet, and leads to products of that spin or to their complex. Reaching the triplet product needs a change of spin, and a saddle in that spin may lie lower."], "from_the_separate_reactants_to_the_saddle_without_tunnelling": {"enthalpy_at_298_K_kJ_per_mol": {"ωB97M-V": 202.1, "PBE0-D3(BJ)": 201.9, "r²SCAN-D4": 202.3, "ωB97M(2)": 206.7, "CCSD(T)": 206.1}, "agreement": "The 5 values agree on its sign. They span 5 kJ/mol, or 2% of ωB97M-V's.", "its_parts_kJ_per_mol": {"ωB97M-V electronic energy": 208.0, "spin–orbit shift": 0.0, "PBE0-D3(BJ) zero-point energy": -5.7, "heating to 298 K": -0.2}, "PBE0-D3(BJ)_entropy_at_298_K_J_per_mol_K": 6, "ωB97M-V_Gibbs_energy_at_1_bar_kJ_per_mol": {"298 K": 200, "500 K": 199, "700 K": 199}, "D3(BJ)_dispersion's_part_of_PBE0's_value_kJ_per_mol": 0.0}, "saddle_in_PBE0-D3(BJ)": {"imaginary_wavenumber_cm⁻¹": 386, "breaking": [{"bond": "As–H", "length_Å": 1.658, "order": 0.46}, {"bond": "As–C", "length_Å": 2.321, "order": 0.57}], "forming": [{"bond": "C–H", "length_Å": 1.275, "order": 0.5}], "moving_hydrogen's_intrinsic_charge_e": 0.17, "centre's_intrinsic_charge_e": -0.14, "atoms_Å": "As 0.000 0.000 0.000; H 1.321 0.266 0.709; H 0.773 -1.252 -0.764; C 0.549 -2.255 -0.009; H -0.456 -2.653 -0.069; H 1.206 -2.809 -0.690; H 0.956 -2.289 0.992"}}, "rates": {"method": "Transition-state theory for this one path, with no tunnelling or recrossing. It's capped where the step or its reverse would outrun the collisions of hard spheres 5 Å across. No saddle in the product's spin was searched, nor the crossing to it, so the real rate may be higher or lower by powers of ten. It's the forward rate alone, in the high-pressure limit, so a small molecule at a reactor's pressure can be far slower, and a surface far faster. The rates aren't checked against measurements, and an error of 10 kJ/mol changes one 8-fold at 300 °C. The methods share their entropies, whose error can be tenfold too, and isn't in the spread.", "200 °C": {"log10_of_the_rate_per_s": {"ωB97M-V": -9.0, "PBE0-D3(BJ)": -9.0, "r²SCAN-D4": -9.0, "ωB97M(2)": -9.5, "CCSD(T)": -9.5}, "spread_across_methods_in_powers_of_ten": 0.5, "in_ωB97M-V": {"set_by": "the saddle", "ΔH_kJ_per_mol": 201, "log10_of_the_prefactor_of_exp(−ΔH/RT)_per_s": 13.2}}, "300 °C": {"log10_of_the_rate_per_s": {"ωB97M-V": -5.1, "PBE0-D3(BJ)": -5.0, "r²SCAN-D4": -5.1, "ωB97M(2)": -5.5, "CCSD(T)": -5.4}, "spread_across_methods_in_powers_of_ten": 0.4, "in_ωB97M-V": {"set_by": "the saddle", "ΔH_kJ_per_mol": 201, "log10_of_the_prefactor_of_exp(−ΔH/RT)_per_s": 13.2}}, "400 °C": {"log10_of_the_rate_per_s": {"ωB97M-V": -2.3, "PBE0-D3(BJ)": -2.3, "r²SCAN-D4": -2.3, "ωB97M(2)": -2.6, "CCSD(T)": -2.6}, "spread_across_methods_in_powers_of_ten": 0.4, "in_ωB97M-V": {"set_by": "the saddle", "ΔH_kJ_per_mol": 200, "log10_of_the_prefactor_of_exp(−ΔH/RT)_per_s": 13.3}}}, "species": [{"species": "AsH2Me", "name": "methylarsine", "formula": "CH5As", "spin": "singlet", "starts_relaxed": {"by the learned potential": 24, "by DFT, until clearly higher": 3}, "in_PBE0-D3(BJ)": {"bonds_to_the_centre": [{"ligand": "H", "count": 2, "distances_Å": {"As–H": 1.521}, "bond_order": 0.98, "relaxed_force_constant_N_per_m": 279, "ligand's_intrinsic_charge_e": -0.03}, {"ligand": "Me", "count": 1, "distances_Å": {"As–C": 1.971}, "bond_order": 1.01, "relaxed_force_constant_N_per_m": 241, "ligand's_intrinsic_charge_e": -0.15}], "angles_degrees": {"C–As–H": [96], "H–As–H": [92]}, "centre's_charge_e": {"intrinsic": 0.21, "Bader": 0.83}, "dipole_moment_D": 0.9, "highest_filled_level_eV": -7.29, "orbital_gap_eV": 6.93, "zero_point_energy_kJ_per_mol": 137.3, "entropy_at_298_K_J_per_mol_K": 272, "strongest_harmonic_infrared_bands_[cm⁻¹,km/mol]": [[922, 34], [959, 16], [993, 15], [2179, 110], [2191, 126]], "atoms_Å": "As 0.000 0.000 0.000; H 1.420 0.467 0.280; H 0.234 0.040 -1.502; C 0.380 -1.923 0.208; H -0.473 -2.483 -0.172; H 1.280 -2.227 -0.319; H 0.488 -2.137 1.271"}}, {"species": "AsH", "name": "arsenic monohydride", "formula": "HAs", "spin": "triplet", "⟨S²⟩_in_ωB97M-V": 2.004, "spins_tried": ["singlet", "triplet"], "starts_relaxed": {"by the learned potential": 18, "by DFT, until clearly higher": 2}, "in_PBE0-D3(BJ)": {"bonds_to_the_centre": [{"ligand": "H", "count": 1, "distances_Å": {"As–H": 1.528}, "bond_order": 1.0, "relaxed_force_constant_N_per_m": 274, "ligand's_intrinsic_charge_e": -0.01}], "centre's_charge_e": {"intrinsic": 0.01, "Bader": 0.28}, "centre's_intrinsic_spin_population": 2.05, "dipole_moment_D": 0.14, "highest_filled_level_eV": -6.99, "orbital_gap_eV": 4.14, "zero_point_energy_kJ_per_mol": 12.9, "entropy_at_298_K_J_per_mol_K": 208, "strongest_harmonic_infrared_bands_[cm⁻¹,km/mol]": [[2162, 119]], "atoms_Å": "As 0.000 0.000 0.000; H -1.428 -0.419 0.349"}}, {"species": "CH4", "name": "methane", "formula": "CH4", "smiles": "C", "spin": "singlet"}], "run_times": ["search over shapes, conformers and spins, with the learned potential OrbMol-v2, 3 runs (2 to 7 atoms): 13 to 24 s each on 4 vCPUs (AMD EPYC).", "PBE0-D3(BJ) relaxations and vibrations, in the DFT code, 3 runs (2 to 7 atoms): 7 to 88 s each on 4 vCPUs (AMD EPYC).", "single points in four functionals, with PBE0's charges and bond orders, in the DFT code, 4 runs (2 to 7 atoms): 10 to 53 s each on 4 vCPUs (AMD EPYC).", "CCSD(T) in a triple-zeta basis, and MP2 in a quadruple-zeta one, in the DFT code, 2 runs (7 atoms): 15 to 16 s each on 8 vCPUs (AMD EPYC).", "CCSD(T) in a triple-zeta basis, and MP2 in a quadruple-zeta one, in the DFT code, 2 runs (2 to 5 atoms): 4 to 5 s each on 4 vCPUs (AMD EPYC).", "search for the saddle point, with the learned potential OrbMol-v2 (7 atoms): 78 s on 4 vCPUs (AMD EPYC).", "PBE0-D3(BJ) saddle search and vibrations, in the DFT code (7 atoms): 89 s on 4 vCPUs (AMD EPYC)."]}